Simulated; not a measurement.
{"formula": "Mn3Cr3Nb2O16", "space_group": "P1", "property": "magnetic ground state among collinear orders", "method": {"name": "r²SCAN+U (U = 1.7 eV on Mn and 1 eV on Cr)", "program": "dft", "known_error": "On oxides and halides with a U in our tests, it told rightly whether a magnet has a net moment or is an antiferromagnet in 158 of 184, missed measured ordered moments by 0.3 μB on average, and gave an order to 10 of 11 that really have none. Its competing phases and elements may have used any of our builds. Put on one zero, their energies agreed within 0.13 meV per atom in nine of ten, but about one magnetic run in fifty ended in another state."}, "notes": ["The moments are spins alone, and a site's is that within a sphere whose radius is about 0.4 of its atom's shortest bond.", "A label such as Mn1 counts that element's sites, in the structure's order.", "In our tests on oxides, the gap in r²SCAN with a U missed measured ones by 0.5 eV on average, and was about as often too wide as too narrow."], "caution": "Some of these results are doubtful; see the notes after them.", "structure": {"cell": {"a": 5.791, "b": 5.774, "c": 9.173, "alpha": 89.83, "beta": 90.99, "gamma": 119.5}, "sites": [["Mn", "1a", 0, 0, 0], ["Mn", "1a", 0.0011, 0.4933, 0.9998], ["Mn", "1a", 0.1837, 0.8312, 0.4951], ["Cr", "1a", 0.4953, 0.4942, 0.9982], ["Cr", "1a", 0.676, 0.3255, 0.4956], ["Cr", "1a", 0.6833, 0.8435, 0.5092], ["Nb", "1a", 0.182, 0.3342, 0.2823], ["Nb", "1a", 0.4927, 0.9958, 0.7838], ["O", "1a", 0.0112, 0.4986, 0.3837], ["O", "1a", 0.1524, 0.3219, 0.8935], ["O", "1a", 0.1624, 0.8272, 0.8857], ["O", "1a", 0.303, 0.6197, 0.119], ["O", "1a", 0.304, 0.1741, 0.1194], ["O", "1a", 0.3566, 0.1348, 0.6156], ["O", "1a", 0.3592, 0.7032, 0.6197], ["O", "1a", 0.5039, 0.9817, 0.3926], ["O", "1a", 0.5085, 0.5012, 0.382], ["O", "1a", 0.6691, 0.3292, 0.8821], ["O", "1a", 0.6679, 0.8335, 0.8842], ["O", "1a", 0.7968, 0.1345, 0.6252], ["O", "1a", 0.8492, 0.6714, 0.5889], ["O", "1a", 0.8427, 0.6673, 0.0962], ["O", "1a", 0.8725, 0.183, 0.1153], ["O", "1a", 1.0132, 0.0032, 0.3867]], "relaxed_in": "r²SCAN+U (U = 1.7 eV on Mn and 1 eV on Cr)", "starting_structure": "a calculated one from the Materials Project"}, "values": {"magnetic_order": "ferromagnetic", "kind_of_order_is_decided_in_this_method": true, "net_moment_μB_per_formula_unit": 17.0, "magnetisation_T": 0.74, "site_moments_μB": {"Mn1": 2.71, "Mn2": 2.7, "Mn3": 2.73, "Cr1": 2.38, "Cr2": 2.34, "Cr3": 1.79, "Nb1": 0.04, "Nb2": 0.04, "O4": -0.04, "O5": -0.04, "O6": -0.04, "O7": -0.04, "O8": -0.05, "O12": -0.04, "O13": -0.12, "O15": -0.09}, "list_of_orders": [{"order": "parallel spins", "energy_meV_per_magnetic_atom": 0}, {"order": "spins opposed in none of the Cr2–Cr3 pairs at 2.81 Å, none of the Cr3–Mn3 pairs at 2.86 Å, none of the Cr3–Mn1 pairs at 4.75 Å and all of the Mn2–Mn3 pairs at 4.84 Å", "energy_meV_per_magnetic_atom": 1.0}, {"order": "spins opposed in none of the Cr2–Cr3 pairs at 2.81 Å, none of the Cr3–Mn3 pairs at 2.86 Å, all of the Cr3–Mn1 pairs at 4.75 Å and none of the Mn2–Mn3 pairs at 4.84 Å", "energy_meV_per_magnetic_atom": 1.5}, {"order": "spins opposed in all of the Cr2–Cr3 pairs at 2.81 Å, none of the Cr3–Mn3 pairs at 2.86 Å, all of the Cr3–Mn1 pairs at 4.75 Å and all of the Mn2–Mn3 pairs at 4.84 Å", "energy_meV_per_magnetic_atom": 6.9}, {"order": "Cr opposed to Mn (spins opposed in none of the Cr2–Cr3 pairs at 2.81 Å, all of the Cr3–Mn3 pairs at 2.86 Å, all of the Cr3–Mn1 pairs at 4.75 Å and none of the Mn2–Mn3 pairs at 4.84 Å)", "energy_meV_per_magnetic_atom": 37}]}, "ground_state": {"method": "r²SCAN+U", "program": "dft", "energy_above_hull_meV_per_atom": 82}, "notes_on_the_results": {"notes": ["By their coarse meshes of k-points, the list's energies can be several meV off.", "This is the lowest state found from 56 collinear starts. The list's distances and energies, per Mn or Cr atom, are from rougher runs with fewer k-points, on the structure relaxed from parallel spins. With the two compared states relaxed and with the full k-points, the best other state lies 1.0 meV per Mn or Cr atom higher. The list leaves out further states, from +2.5 up.", "The electrons with a U may settle in several states, and this is the lowest that a search found in this cell."]}}